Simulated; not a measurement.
{"formula": "Ca3Au", "space_group": "P2_1/m", "property": "relaxed structure and formation energy", "method": {"name": "r²SCAN", "program": "our DFT code", "known_error": "On alloys and other crystals with few anions or none in our tests, it missed measured formation enthalpies by 0.05 eV per atom and volumes by 1.5% on average. Its competing phases and elements may have used any of our builds. Put on one zero, their energies agreed within 0.13 meV per atom in nine of ten, but about one magnetic run in fifty ended in another state."}, "notes": ["A learned potential took the relaxation's first steps, and DFT finished it. No distortion of lower symmetry was looked for, except any that an order of spins or orbitals brings, so the crystal may be unstable against one.", "The values with spin–orbit coupling rest on a further run, with no atom moved. All the others leave it out. In our tests on six compounds, our DFT code and VASP differed by 0.01 eV per atom on average in the coupling's effect on the formation energy.", "The hull is built from a list of measured and predicted phases of these elements, in the same method. Most of those were relaxed by a learned potential and then loosely by DFT, which in a few left the potential's cell as it was.", "In our tests the cohesive energies of 22 transition metals missed by 0.4 eV per atom on average, and a compound carries its elements' errors in proportion.", "The states at the Fermi level are averaged over about 0.1 eV.", "A label such as Ca1 counts that element's sites, in the structure's order.", "The formation energy is relative to fcc Ca and fcc Au."], "values": {"formation_energy_eV_per_atom": -0.463, "energy_above_hull_meV_per_atom": 38, "cohesive_energy_eV_per_atom": 2.88, "band_gap_eV": 0.0, "states_at_fermi_level_per_eV_per_atom": 0.85, "unenhanced_sommerfeld_coefficient_mJ_per_K2_per_mol_of_atoms": 2.01, "density_g_per_cm3": 3.89, "volume_Å3_per_atom": 33.81, "magnetic_order": "none", "formation_energy_with_spin_orbit_eV_per_atom": -0.475, "band_gap_with_spin_orbit_eV": 0.0, "states_at_fermi_level_with_spin_orbit_per_eV_per_atom": 0.82, "dimensions_of_bonding": 3, "is_polar": false, "nearest_neighbours_Å": {"Ca–Au": 2.98}, "neighbours": {"Ca1": "2 Au at 3.09 Å (83° apart) and 4 Ca (1 at 3.60, 2 at 3.80 and 1 at 3.83 Å)", "Ca2": "3 Au (2 at 3.07 and 1 at 3.47 Å, the nearest two 84° apart) and 5 Ca (1 at 3.60, 2 at 3.78 and 2 at 3.80 Å)", "Ca3": "3 Au (2 at 2.98 and 1 at 3.26 Å) and 7 Ca at 3.57 to 3.83 Å", "Au": "8 Ca at 2.98 to 3.47 Å"}, "lowest_mixture_of_other_formulas": [{"formula": "Ca5Au2", "space_group": "C2/c", "share_of_atoms": 0.875, "formation_energy_eV_per_atom": -0.573, "structure_is_from": "the Materials Project"}, {"formula": "Ca", "share_of_atoms": 0.125}], "energy_above_that_mixture_meV_per_atom": 38}, "measured": ["Measured on Ca3Au (Pnma): volume 33.03 Å³/atom (diffraction)."], "structure": {"cell": {"a": 7.807, "b": 4.096, "c": 8.571, "beta": 99.31}, "sites": [["Ca", "2e", 0.0883, 0.25, 0.315], ["Ca", "2e", 0.2921, 0.25, 0.9672], ["Ca", "2e", 0.6139, 0.25, 0.38], ["Au", "2e", 0.6419, 0.25, 0.7631]], "relaxed_in": "r²SCAN", "before_relaxation": {"source": "a calculated one from the Alexandria database", "space_group": "P2_1/m", "cell": {"a": 7.79, "b": 4.064, "c": 8.657, "beta": 99.09}, "sites": [["Ca", "2e", 0.0849, 0.25, 0.3197], ["Ca", "2e", 0.2865, 0.25, 0.9653], ["Ca", "2e", 0.6157, 0.25, 0.3789], ["Au", "2e", 0.6459, 0.25, 0.7643]]}}, "notes_on_the_results": {"notes": ["Another structure of this formula, a measured one (COD 1510066) in space group Pnma, lies 36 meV per atom below the crystal. That structure has a formation energy of −0.499 eV per atom and 33.0 Å³ per atom, and is listed with 16 atoms in its primitive cell. On its own mesh of k-points, that structure's gap is zero in r²SCAN.", "No lower state came from starting with parallel or opposed spins."]}, "run_times": {"relaxation_and_ground_state": ["The learned potential PET-MAD, first guess at the structure, which DFT may not use (8 atoms): 8 s on 4 vCPUs (AMD EPYC).", "Our DFT code, r²SCAN single point, 2 runs (8 atoms): 18 s (140 k-points, light settings) and 22 s (36 k-points, spin-polarised) on 4 vCPUs (Intel Xeon).", "Our DFT code, r²SCAN single point, 9 runs (8 atoms): from 4 s to 41 s (both of those: 140 k-points, spin-polarised, light settings) on 16 vCPUs, summing to 2.7 min.", "Our DFT code, r²SCAN relaxation (8 atoms, 150 k-points, 5 steps): 11 s on 16 vCPUs (Intel Xeon).", "Our DFT code, r²SCAN single point with band energies (8 atoms, 168 k-points, bands at 258 k-points): 11 s on 16 vCPUs (Intel Xeon).", "Our DFT code, r²SCAN single point with density of states (8 atoms, 72 k-points, 576-point k-mesh for the density of states): 6 s on 16 vCPUs (Intel Xeon).", "Our DFT code, r²SCAN+SOC single point with density of states (8 atoms, 72 k-points, 576-point k-mesh for the density of states): 34 s on 16 vCPUs (Intel Xeon).", "Together these used 63 vCPU-minutes."]}}